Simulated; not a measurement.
{"material": "Fm-3m K₂SiF₆(110) on Immm CsS(011)", "family": "junctions of semiconductors and insulators", "design": {"substrate": "CsS", "film": "K2SiF6", "fit": 1}, "method": "One abrupt interface between two stoichiometric slabs in vacuum, at 0 K, with the film strained to the substrate. Indices are on the axes of each space group's standard setting. Each crystal was relaxed beforehand in r²SCAN+rVV10 in VASP. The learned potential PET-MAD ranked its faces and endings, and with D3 chose the arrangement, and but for magnetic metals and some other magnets set the film's thinning and inner displacements and each slab's far face, which DFT holds as they are. r²SCAN+rVV10 in our DFT code (PAW, 480 eV, dipole correction) relaxed up to 6 Å on each side of the interface, and the same atoms of each slab alone, for up to three pairs of endings. The values are those of the pair with the highest work of separation less the cost of its two cuts, which is the potential's less what the bare slabs gain in DFT. Band edges are those of the unstrained bulk crystals in HSE06, plus any spin–orbit shift from r²SCAN in VASP, lined up by the atoms' potentials in each slab's middle, and followed to the interface along any field there.", "check_against_measurements": {"summary": "The valence offsets were compared with published measurements on 103 pairs, whatever face was measured, and the conduction offsets on 40, many of them derived from measured gaps. They were 0.91 and 0.93 eV off (root mean square). Half of the valence offsets were within 0.38 eV, but 19 missed by over 1 eV, and the worst by 3.9 eV. Sorted afterwards, those with a face that is said to be made neutral by a partly filled plane, or with a warning of a field, did no better than predicting no change, and those with a gap of over 6 eV were about 1.2 eV off. The work and the dipole are unchecked. About a fifth of the library was added after this comparison: most of its magnets, ordered alloys and semimetals, every crystal of over 24 atoms, and those with Pr, Nd or a noble gas.", "properties": {"valence offset": {"bar": "missed, with a mean error in a change of 0.92 eV, against a bar of 0.35 and 1.76 for predicting no change", "least_change_taken_as_resolved": "0.95 eV"}, "conduction offset": {"bar": "missed, with a mean error in a change of 0.70 eV, against a bar of 0.35 and 1.42 for predicting no change", "least_change_taken_as_resolved": "0.95 eV"}}}, "known_limit": "Our DFT code often warns that a k-mesh, which is shifted off Γ, lacks the crystal's symmetry. For 107 bulk crystals with that warning, the HSE06 gaps were within 0.1 eV of VASP's. Its effect on the slabs is untested.", "warnings": ["Nothing tests how far the two crystals would react in time, or whether this interface could be grown. Other faces, endings or oxygen contents can give very different values."], "caution": "Some of these results are doubtful; see the notes after them.", "substrate": {"formula": "CsS", "space_group": "Immm", "lattice_lengths_A": [5.132, 7.331, 8.886], "face": "(011)", "cells_in_the_ending": 1, "outer_planes_before_relaxing": "Cs, S at 0.5 Å, S at 2.1 Å, Cs at 2.7 Å", "on_the_relaxed_bare_face": "each element's outermost atom lies at a depth of 0.0 Å for Cs and 0.5 Å for S", "hse06_gap_eV": 2.7, "r2scan_rvv10_gap_without_spin_orbit_coupling_eV": 1.91, "spin_orbit_coupling_included": true, "bare_ionisation_energy_eV": 3.28, "bare_electron_affinity_eV": 0.58}, "film": {"formula": "K2SiF6", "space_group": "Fm-3m", "lattice_lengths_A": [7.905, 7.905, 7.905], "face": "(110)", "cells_in_the_ending": 1, "outer_planes_before_relaxing": "F₂, K₂SiF₂ at 1.2 Å, F₂ at 2.4 Å, F₂ at 2.8 Å", "on_the_relaxed_bare_face": "each element's outermost atom lies at a depth of 0.0 Å for F, 1.1 Å for Si and 1.2 Å for K", "note": "The lattice lengths are the unstrained crystal's, and the bare levels the strained film's.", "hse06_gap_eV": 10.2, "r2scan_rvv10_gap_without_spin_orbit_coupling_eV": 8.76, "spin_orbit_coupling_included": false, "bare_ionisation_energy_eV": 10.41, "bare_electron_affinity_eV": 0.21}, "fit": "2 cells of K₂SiF₆(110) on 3 of CsS(011), with [1-12] along [31-1], in 88.7 Å² and 174 atoms; the film is strained by +3.0% and −2.6% in the plane and +0.6% along its normal", "values": {"valence_offset_eV": -6.43, "conduction_offset_eV": 1.06, "work_of_separation_J_per_m2": 0.23, "shortest_distance_across_A": 2.83, "interface_dipole_eV": 0.69, "alignment": "straddling (type I), with the lower conduction edge in CsS and the higher valence edge in CsS"}, "standard_errors": {}, "definitions": {"valence_offset_eV": "The film's valence edge less the substrate's.", "conduction_offset_eV": "The film's conduction edge less the substrate's.", "work_of_separation_J_per_m2": "The energy to part the interface into two relaxed slabs, with the film still strained.", "shortest_distance_across_A": "The shortest distance between an atom of the substrate and one of the film.", "interface_dipole_eV": "How far joining raises the film's levels against the substrate's, from where a common vacuum level puts them."}, "search": ["the learned potential PET-MAD, with D3's dispersion, relaxed 32 placings, and has a work of separation of 0.34 J/m² for this one", "CsS ends, before relaxing and in one cell of its face, in Cs, S at 0.5 Å, S at 2.1 Å, Cs at 2.7 Å", "K₂SiF₆ ends, before relaxing and in one cell of its face, in F₂, K₂SiF₂ at 1.2 Å, F₂ at 2.4 Å, F₂ at 2.8 Å"], "other_endings": [], "bonding": "shortest distance across 2.83 Å (F–Cs, the film's atom first); contacts within 1.17 times their covalent radii and 0.7 Å of both atoms' shortest: F–Cs 7.9 per nm² at 2.83–3.43 Å, K–S 2.3 per nm² at 3.54–3.59 Å", "structure": {"cell_A": [[-7.698, -5.76, 0.0], [7.698, -5.76, 0.0], [0.0, 0.0, 56.0]], "symbols": "Cs S S Cs Cs S S Cs Cs S S Cs Cs S S Cs Cs S S Cs Cs S S Cs Cs S S Cs Cs S S Cs Cs S S Cs Cs S S Cs Cs S S Cs Cs S S Cs F F K K Si F F F F F F K K Si F F F F F F K K Si F F F F F F K K Si F F F F F F K K Si F F F F F F K K Si F F F F F F K K Si F F F F F F K K Si F F F F F F K K Si F F F F F F K K Si F F F F F F K K Si F F F F F F K K Si F F F F F F K K Si F F F F F F K K Si F F F F", "substrate_atoms": 48, "positions_from_the_learned_potential_A": [[-2.57, -3.21, 7.44], [-0.01, -5.46, 7.94], [-0.01, -4.13, 9.59], [-0.01, -0.65, 10.09], [0.0, -4.29, 13.08], [0.0, -0.81, 13.6], [-2.57, -5.23, 15.23], [5.13, -7.52, 15.75], [-2.57, -5.38, 18.74], [5.13, -7.67, 19.26], [5.13, -6.33, 20.88], [0.0, -2.85, 21.4], [5.08, -6.59, 24.51], [0.09, -3.07, 24.89], [0.02, -1.78, 26.56], [-2.61, -4.08, 26.73], [2.56, -3.21, 7.44], [5.12, -5.46, 7.94], [5.12, -4.13, 9.59], [-2.57, -6.41, 10.09], [5.13, -4.29, 13.08], [-2.57, -6.57, 13.6], [2.57, -5.23, 15.23], [-5.13, -7.52, 15.75], [2.57, -5.38, 18.74], [-5.13, -7.67, 19.26], [-5.13, -6.33, 20.88], [-2.57, -8.61, 21.4], [-5.21, -6.51, 24.39], [-2.68, -8.9, 24.79], [-2.66, -7.48, 26.34], [2.66, -4.03, 27.3], [-0.0, -8.97, 7.44], [-5.14, -5.46, 7.94], [-5.14, -4.13, 9.59], [2.56, -6.41, 10.09], [-5.13, -4.29, 13.08], [2.57, -6.57, 13.6], [0.0, -10.99, 15.23], [0.0, -7.52, 15.75], [-0.0, -11.14, 18.74], [-0.0, -7.67, 19.26], [0.0, -6.33, 20.88], [2.57, -8.61, 21.4], [-0.06, -6.53, 24.42], [2.39, -8.78, 24.93], [2.44, -7.51, 26.63], [-0.2, -9.82, 27.12], [5.41, -5.69, 48.56], [-2.26, -3.22, 48.56], [3.62, -7.34, 47.34], [-0.46, -7.33, 47.34], [5.43, -4.45, 47.43], [-0.58, -10.24, 47.37], [-3.96, -4.43, 47.37], [-2.25, -3.26, 46.18], [5.41, -5.65, 46.18], [1.56, -8.53, 45.81], [1.61, -6.14, 45.81], [-0.34, -4.47, 44.57], [-4.19, -4.44, 44.57], [1.58, -7.33, 44.59], [3.27, -7.37, 44.59], [-0.1, -7.29, 44.59], [1.61, -6.13, 43.4], [1.56, -8.53, 43.4], [5.33, -5.65, 42.92], [-2.15, -3.26, 42.92], [3.53, -7.34, 41.72], [-0.36, -7.32, 41.72], [-2.26, -4.45, 41.71], [-0.58, -4.61, 41.71], [3.76, -4.29, 41.72], [-2.15, -3.25, 40.51], [5.33, -5.64, 40.51], [1.48, -8.53, 40.11], [1.7, -6.14, 40.11], [-0.32, -10.22, 38.9], [3.49, -4.44, 38.9], [1.59, -7.33, 38.9], [3.27, -7.49, 38.9], [-0.09, -7.17, 38.9], [1.7, -6.13, 37.7], [1.48, -8.52, 37.7], [5.33, -5.65, 37.3], [-2.15, -3.26, 37.3], [3.53, -7.34, 36.09], [-0.36, -7.32, 36.09], [-2.26, -4.45, 36.09], [-0.58, -10.37, 36.09], [-3.94, -4.29, 36.09], [-2.15, -3.25, 34.89], [5.33, -5.64, 34.89], [1.56, -8.55, 34.34], [1.61, -6.13, 34.34], [-0.35, -10.24, 33.27], [-4.19, -4.43, 33.31], [1.58, -7.34, 33.16], [3.27, -7.37, 33.14], [-0.11, -7.32, 33.15], [1.6, -6.15, 31.93], [1.55, -8.54, 31.94], [5.41, -5.7, 31.51], [-2.22, -3.27, 31.74], [3.57, -7.39, 30.42], [-0.43, -7.32, 30.47], [-2.22, -4.43, 30.5], [-0.6, -10.23, 30.32], [-3.91, -4.45, 30.51], [-2.24, -3.17, 29.37], [5.36, -5.63, 29.11], [-2.29, -5.69, 48.56], [-2.26, -8.98, 48.56], [-4.07, -7.34, 47.34], [-0.46, -1.57, 47.34], [-2.27, -4.45, 47.43], [-0.58, -4.48, 47.37], [3.74, -4.43, 47.37], [-2.25, -9.02, 46.18], [-2.28, -5.65, 46.18], [1.56, -2.77, 45.81], [-6.09, -6.14, 45.81], [-0.34, -10.23, 44.57], [3.51, -4.44, 44.57], [1.58, -1.57, 44.59], [-4.42, -7.37, 44.59], [-0.1, -1.53, 44.59], [-6.08, -6.13, 43.4], [1.56, -2.77, 43.4], [-2.37, -5.65, 42.92], [-2.15, -9.02, 42.92], [-4.16, -7.34, 41.72], [-0.36, -1.56, 41.72], [5.44, -4.45, 41.71], [-0.58, -10.37, 41.71], [-3.94, -4.29, 41.72], [-2.15, -9.01, 40.51], [-2.37, -5.64, 40.51], [1.48, -2.77, 40.11], [-6.0, -6.14, 40.11], [-0.32, -4.46, 38.9], [-4.21, -4.44, 38.9], [1.59, -1.57, 38.9], [-4.43, -7.49, 38.9], [-0.09, -1.41, 38.9], [-6.0, -6.13, 37.7], [1.48, -2.76, 37.7], [-2.37, -5.65, 37.3], [-2.15, -9.02, 37.3], [-4.16, -7.34, 36.09], [-0.36, -1.56, 36.09], [5.44, -4.45, 36.09], [-0.58, -4.61, 36.09], [3.76, -4.29, 36.09], [-2.15, -9.01, 34.89], [-2.37, -5.64, 34.89], [1.57, -2.77, 34.36], [-6.11, -6.12, 34.35], [-0.31, -4.46, 33.32], [3.51, -4.45, 33.27], [1.59, -1.56, 33.17], [-4.42, -7.33, 33.18], [-0.1, -1.55, 33.14], [-6.09, -6.13, 31.94], [1.6, -2.75, 31.95], [-2.21, -5.67, 31.68], [-2.27, -9.07, 31.6], [-4.03, -7.27, 30.54], [-0.41, -1.59, 30.41], [5.4, -4.47, 30.34], [-0.53, -4.43, 30.49], [3.7, -4.44, 30.37], [-2.3, -8.96, 29.23], [-2.22, -5.62, 29.29]], "relaxed_positions_A": [[-2.57, -3.21, 7.44], [-0.01, -5.46, 7.94], [-0.01, -4.13, 9.59], [-0.01, -0.65, 10.09], [0.0, -4.29, 13.08], [0.0, -0.81, 13.6], [-2.57, -5.23, 15.23], [5.13, -7.52, 15.75], [-2.57, -5.38, 18.74], [5.13, -7.67, 19.26], [5.13, -6.33, 20.88], [0.0, -2.85, 21.4], [5.14, -6.53, 24.52], [0.18, -2.99, 25.0], [0.1, -1.71, 26.69], [-2.56, -4.04, 26.68], [2.56, -3.21, 7.44], [5.12, -5.46, 7.94], [5.12, -4.13, 9.59], [-2.57, -6.41, 10.09], [5.13, -4.29, 13.08], [-2.57, -6.57, 13.6], [2.57, -5.23, 15.23], [-5.13, -7.52, 15.75], [2.57, -5.38, 18.74], [-5.13, -7.67, 19.26], [-5.13, -6.33, 20.88], [-2.57, -8.61, 21.4], [-5.15, -6.43, 24.38], [-2.62, -8.83, 24.82], [-2.59, -7.41, 26.38], [2.74, -4.0, 27.19], [-0.0, -8.97, 7.44], [-5.14, -5.46, 7.94], [-5.14, -4.13, 9.59], [2.56, -6.41, 10.09], [-5.13, -4.29, 13.08], [2.57, -6.57, 13.6], [0.0, -10.99, 15.23], [0.0, -7.52, 15.75], [0.0, -11.14, 18.74], [0.0, -7.67, 19.26], [0.0, -6.33, 20.88], [2.57, -8.61, 21.4], [-0.01, -6.45, 24.4], [2.42, -8.69, 25.02], [2.48, -7.46, 26.75], [-0.18, -9.76, 27.08], [5.4, -5.71, 48.42], [-2.27, -3.25, 48.43], [3.61, -7.37, 47.2], [-0.48, -7.35, 47.2], [5.42, -4.48, 47.29], [-0.59, -10.26, 47.24], [-3.97, -4.45, 47.23], [-2.26, -3.28, 46.04], [5.4, -5.67, 46.04], [1.55, -8.55, 45.67], [1.6, -6.17, 45.67], [-0.36, -4.49, 44.43], [-4.2, -4.46, 44.43], [1.57, -7.36, 44.46], [3.26, -7.39, 44.46], [-0.11, -7.32, 44.46], [1.6, -6.15, 43.27], [1.55, -8.56, 43.26], [5.32, -5.67, 42.78], [-2.16, -3.28, 42.78], [3.52, -7.37, 41.58], [-0.37, -7.34, 41.58], [-2.27, -4.47, 41.58], [-0.59, -4.63, 41.57], [3.75, -4.31, 41.58], [-2.16, -3.28, 40.37], [5.32, -5.67, 40.37], [1.47, -8.55, 39.97], [1.69, -6.16, 39.97], [-0.33, -10.25, 38.77], [3.48, -4.46, 38.77], [1.58, -7.35, 38.76], [3.26, -7.51, 38.76], [-0.1, -7.19, 38.77], [1.69, -6.16, 37.56], [1.47, -8.55, 37.56], [5.32, -5.67, 37.16], [-2.16, -3.28, 37.16], [3.52, -7.37, 35.96], [-0.37, -7.34, 35.96], [-2.27, -4.47, 35.95], [-0.59, -10.39, 35.95], [-3.95, -4.31, 35.96], [-2.16, -3.28, 34.75], [5.32, -5.67, 34.75], [1.55, -8.56, 34.29], [1.6, -6.16, 34.29], [-0.35, -10.26, 33.11], [-4.23, -4.45, 33.18], [1.57, -7.36, 33.09], [3.25, -7.39, 33.08], [-0.12, -7.32, 33.11], [1.59, -6.16, 31.88], [1.53, -8.55, 31.88], [5.39, -5.72, 31.47], [-2.26, -3.3, 31.71], [3.51, -7.38, 30.18], [-0.46, -7.31, 30.35], [-2.26, -4.45, 30.46], [-0.61, -10.25, 30.32], [-3.95, -4.46, 30.47], [-2.27, -3.18, 29.35], [5.37, -5.63, 29.08], [-2.3, -5.71, 48.42], [-2.27, -9.01, 48.43], [-4.08, -7.37, 47.2], [-0.48, -1.59, 47.2], [-2.28, -4.48, 47.29], [-0.59, -4.5, 47.24], [3.73, -4.45, 47.23], [-2.26, -9.04, 46.04], [-2.29, -5.67, 46.04], [1.55, -2.79, 45.67], [-6.1, -6.17, 45.67], [-0.36, -10.25, 44.43], [3.5, -4.46, 44.43], [1.57, -1.6, 44.46], [-4.44, -7.39, 44.46], [-0.11, -1.56, 44.46], [-6.1, -6.15, 43.27], [1.55, -2.8, 43.26], [-2.38, -5.67, 42.78], [-2.16, -9.04, 42.78], [-4.18, -7.37, 41.58], [-0.37, -1.58, 41.58], [5.43, -4.47, 41.58], [-0.59, -10.39, 41.57], [-3.95, -4.31, 41.58], [-2.16, -9.04, 40.37], [-2.38, -5.67, 40.37], [1.47, -2.79, 39.97], [-6.01, -6.16, 39.97], [-0.33, -4.49, 38.77], [-4.22, -4.46, 38.77], [1.58, -1.59, 38.76], [-4.44, -7.51, 38.76], [-0.1, -1.44, 38.77], [-6.01, -6.16, 37.56], [1.47, -2.79, 37.56], [-2.38, -5.67, 37.16], [-2.16, -9.04, 37.16], [-4.18, -7.37, 35.96], [-0.37, -1.58, 35.96], [5.43, -4.47, 35.95], [-0.59, -4.63, 35.95], [3.75, -4.31, 35.96], [-2.16, -9.04, 34.75], [-2.38, -5.67, 34.75], [1.57, -2.79, 34.28], [-6.11, -6.15, 34.29], [-0.3, -4.47, 33.18], [3.48, -4.48, 33.12], [1.58, -1.58, 33.09], [-4.43, -7.36, 33.1], [-0.11, -1.57, 33.08], [-6.1, -6.14, 31.88], [1.58, -2.77, 31.87], [-2.26, -5.7, 31.63], [-2.29, -9.09, 31.58], [-4.08, -7.28, 30.35], [-0.4, -1.58, 30.19], [5.39, -4.48, 30.31], [-0.57, -4.45, 30.47], [3.69, -4.46, 30.34], [-2.3, -8.97, 29.22], [-2.26, -5.62, 29.25]], "largest_force_eV_per_A": 0.066}, "notes_on_the_results": {"warnings": ["The calculated cell of CsS differs in shape from its measured one by over 5%, so the fit and the strains may not be the real crystal's."]}, "run_times": ["structure search with the learned potential PET-MAD and D3 (174 atoms): 686 s on 16 vCPUs (AMD EPYC).", "r²SCAN+rVV10 potentials and edges of a bulk crystal in our DFT code, 2 runs (4 to 9 atoms): 5 s each on 16 vCPUs (AMD EPYC).", "HSE06 band edges of a bulk crystal in our DFT code, 2 runs (4 to 9 atoms): 7 to 10 s each on 16 vCPUs (AMD EPYC).", "r²SCAN+rVV10 relaxation of a slab in our DFT code, 3 runs (48 to 174 atoms): 22 to 660 s each on 16 vCPUs (AMD EPYC).", "r²SCAN+rVV10 single point of a slab in our DFT code, 3 runs (48 to 174 atoms): 17 to 117 s each on 16 vCPUs (AMD EPYC, Intel Xeon)."]}